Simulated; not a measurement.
{"material": "amorphous Y₀.₇Ta₀.₃O₁.₃₁N₀.₃₃ on monolayer MoS₂", "family": "amorphous insulators on monolayer channels", "design": {"channel": "MoS2", "host": "Y", "guest": "Ta", "share": 0.3, "nitrogen": 0.2}, "what": "one periodic stack of amorphous Y₀.₇Ta₀.₃O₁.₃₁N₀.₃₃ and monolayer MoS₂, with two interfaces", "formula": "Mo12Ta12Y28H8N14O55S24", "method": "A stack is periodic, with one perfect trigonal prismatic sheet of 12 formula units between the two faces of a film of the insulator. The film was melted and quenched alone by the learned potential PET-MAD, with every mass set to 25 u, and four hydrogens on each face, which extra anions balance (two H₂O in an oxide). Restraints kept it within 21 Å, the anions apart, and each hydrogen on an anion near its face. That potential, with D3's dispersion, laid the sheet on the film and set the stack's height. Then r²SCAN+rVV10 relaxed its atoms for up to about eight steps at Γ, and r²SCAN at one other k-point lined up the sheet and the film's middle by the potentials at their atoms. The insulator's edges are medians over 6 cells of the glass alone, which PET-MAD quenched and r²SCAN relaxed. They are from PBE0 with 1/ε∞ of exact exchange, in one snapshot of PET-MAD's zero-point and 300 K vibrations. The sheet is cut from the 2H crystal, as r²SCAN+rVV10 relaxes that. Its edges are the free sheet's in HSE06, each moved as spin–orbit coupling moves r²SCAN's. The code is our DFT code, but for the crystal, the spin–orbit shifts and the glass's ε∞, which are VASP's.", "check_against_measurements": {"summary": "This method failed its check, against 20 barriers for holes by photoemission on MoS₂ and WS₂ of one or more layers. A change of insulator was 1.31 eV off (root mean square), where 0.5 was allowed and predicting no change gives 1.28. The values were 1.0 eV off, and the worst, one each of TiO₂ and ZnO, 2.5 eV. Three changes of channel on silica were 0.95 eV off, against 0.57. Six conduction edges by internal photoemission were from 0.4 eV too low to 1.4 eV too high. These figures are from before hydrogen was tethered to the anions in the melt. The channel's gap, which the barrier for electrons subtracts, is unchecked, as are the density, the permittivity and the bonds.", "properties": {}}, "caveats": ["The barriers rest on the dipoles of the film's faces, which the potential and the assumed amount of hydrogen set, and the standard errors leave that out. The potential feels no long-range field, and nothing keeps a film unpolarised. So a stack's barriers are for the film's middle, between faces whose own can differ by 2 eV. An insulator that is grown on a sheet may meet it quite differently, and its screening of the sheet's gap isn't included.", "A stack has a gap if r²SCAN gives it over 0.3 eV at its one k-point. The others are averaged in, and the mean is unsound if they are the majority.", "By our own rule, a cell is partly crystallised if its cations' strongest Bragg peak is over half a perfect crystal's. Glassy ones have 0.15 to 0.4 of it, and some lie between.", "The hybrid's gaps of these glasses can miss those of real films by about 2 eV either way. Silica's is 9.9 eV against a measured 8.9 (Afanas'ev and Stesmans, 2000).", "The quick quench leaves defects in some films, such as molecules of water, or silicon with under four anions."], "this_stack": {"electron_barrier_ev": 3.442, "hole_barrier_ev": -0.607, "r2scan_gap_at_one_k_point_ev": 0.726}, "mean_of_all_stacks": {"electron_barrier_ev": 3.009, "hole_barrier_ev": -0.177, "percent_with_a_gap": 86.667}, "partly_crystallised": false, "strongest_bragg_peak_of_the_cations": 0.265, "closest_pair_across_without_hydrogen": {"atoms": "S–O", "angstrom": 2.69}, "hydrogens_on_no_anion": 0, "oxygens_with_two_or_more_hydrogens": 0, "quench_ps": 14.4, "structure_from_learned_potential": {"lattice_angstrom": [[11.0, 0.0, 0.0], [-5.5, 9.526, 0.0], [0.0, 0.0, 24.029]], "sites_fractional": [["Mo", 0.181, 0.6745, 0.063], ["S", 0.8495, 0.3444, 0.9972], ["S", 0.8488, 0.3423, 0.1272], ["Mo", 0.3469, 0.0078, 0.0622], ["S", 0.0152, 0.6757, 0.9987], ["S", 0.0147, 0.6755, 0.128], ["Mo", 0.1803, 0.1747, 0.0621], ["S", 0.8494, 0.8408, 0.9965], ["S", 0.8467, 0.8441, 0.1265], ["Mo", 0.3469, 0.5088, 0.0621], ["S", 0.0166, 0.1771, 0.9963], ["S", 0.0125, 0.1741, 0.1259], ["Mo", 0.5127, 0.8398, 0.0603], ["S", 0.1811, 0.5093, 0.9978], ["S", 0.181, 0.5075, 0.1272], ["Mo", 0.5147, 0.3437, 0.0617], ["S", 0.1785, 0.0056, 0.9985], ["S", 0.1816, 0.0092, 0.1273], ["Mo", 0.681, 0.6763, 0.0616], ["S", 0.3472, 0.3424, 0.9975], ["S", 0.3481, 0.3426, 0.1266], ["Mo", 0.8511, 0.0087, 0.0598], ["S", 0.5129, 0.673, 0.9963], ["S", 0.5139, 0.6766, 0.1263], ["Mo", 0.6839, 0.1779, 0.0618], ["S", 0.3451, 0.841, 0.9971], ["S", 0.3502, 0.8432, 0.127], ["Mo", 0.8488, 0.5096, 0.0627], ["S", 0.5165, 0.1759, 0.9989], ["S", 0.5151, 0.1771, 0.1258], ["Mo", 0.0136, 0.8413, 0.0632], ["S", 0.6825, 0.5094, 0.9972], ["S", 0.6809, 0.5103, 0.1264], ["Mo", 0.0153, 0.3423, 0.062], ["S", 0.6813, 0.0092, 0.996], ["S", 0.6844, 0.0083, 0.122], ["O", 0.7398, 0.1353, 0.8468], ["N", 0.1958, 0.7895, 0.4001], ["N", 0.6959, 0.7192, 0.6903], ["O", 0.5955, 0.5098, 0.3421], ["Y", 0.0416, 0.6454, 0.4694], ["Ta", 0.6689, 0.5454, 0.6547], ["Y", 0.6023, 0.9406, 0.2334], ["O", 0.4817, 0.3909, 0.6751], ["O", 0.2855, 0.7353, 0.7546], ["O", 0.081, 0.9489, 0.4635], ["O", 0.101, 0.3085, 0.4471], ["Y", 0.3658, 0.2688, 0.6006], ["Ta", 0.9597, 0.0991, 0.6094], ["O", 0.9238, 0.7646, 0.2614], ["O", 0.3394, 0.1211, 0.7453], ["O", 0.8205, 0.6468, 0.5996], ["Y", 0.138, 0.0001, 0.6876], ["Y", 0.8086, 0.2826, 0.2644], ["Ta", 0.5369, 0.1146, 0.4932], ["O", 0.2012, 0.5776, 0.4742], ["O", 0.5435, 0.5243, 0.5841], ["O", 0.9392, 0.2873, 0.6105], ["N", 0.0728, 0.8504, 0.7632], ["O", 0.4334, 0.0917, 0.4176], ["O", 0.0009, 0.5038, 0.6998], ["Y", 0.7066, 0.1901, 0.6309], ["N", 0.2672, 0.4199, 0.7413], ["N", 0.9393, 0.0983, 0.5217], ["O", 0.3003, 0.4065, 0.3368], ["Y", 0.4785, 0.3574, 0.7674], ["O", 0.723, 0.2247, 0.3444], ["O", 0.727, 0.4972, 0.7242], ["Ta", 0.2267, 0.9786, 0.4083], ["O", 0.774, 0.8455, 0.4696], ["O", 0.6796, 0.1743, 0.7256], ["Ta", 0.7414, 0.6204, 0.2871], ["O", 0.5138, 0.8484, 0.3133], ["Ta", 0.4054, 0.5883, 0.5754], ["O", 0.0283, 0.5233, 0.272], ["N", 0.7225, 0.8716, 0.5813], ["Ta", 0.6526, 0.8654, 0.6555], ["O", 0.3482, 0.1232, 0.9013], ["O", 0.6235, 0.1331, 0.2256], ["O", 0.7167, 0.4341, 0.2571], ["N", 0.1447, 0.2209, 0.6341], ["O", 0.9937, 0.9451, 0.6155], ["N", 0.4944, 0.2156, 0.5427], ["Y", 0.0659, 0.7255, 0.3184], ["O", 0.5925, 0.8816, 0.7428], ["O", 0.3106, 0.0568, 0.6304], ["Y", 0.0681, 0.3811, 0.5261], ["O", 0.9474, 0.5906, 0.7962], ["Y", 0.8057, 0.0568, 0.7664], ["N", 0.8165, 0.8888, 0.8269], ["Y", 0.9703, 0.5711, 0.6104], ["O", 0.9264, 0.4658, 0.5279], ["Ta", 0.2634, 0.2172, 0.3293], ["O", 0.6724, 0.0961, 0.5438], ["O", 0.3035, 0.409, 0.5356], ["O", 0.0473, 0.1046, 0.7514], ["Y", 0.126, 0.4063, 0.6682], ["Y", 0.7986, 0.6935, 0.7763], ["Y", 0.7051, 0.6585, 0.4166], ["O", 0.8027, 0.0572, 0.2736], ["O", 0.2078, 0.5463, 0.5959], ["Y", 0.9379, 0.9622, 0.3001], ["Y", 0.2329, 0.0248, 0.8212], ["Y", 0.8146, 0.3728, 0.7729], ["N", 0.8185, 0.0478, 0.6712], ["O", 0.3742, 0.9223, 0.5069], ["Ta", 0.7311, 0.9629, 0.5127], ["Y", 0.3396, 0.4273, 0.439], ["Y", 0.4784, 0.6291, 0.319], ["O", 0.6117, 0.9677, 0.4488], ["Y", 0.9187, 0.8212, 0.5381], ["Y", 0.5556, 0.1506, 0.8772], ["N", 0.243, 0.1918, 0.4108], ["O", 0.7254, 0.3976, 0.6204], ["N", 0.9247, 0.0612, 0.3822], ["O", 0.8384, 0.6391, 0.4798], ["O", 0.6098, 0.6386, 0.2441], ["N", 0.1326, 0.1698, 0.2582], ["O", 0.4159, 0.992, 0.8238], ["O", 0.4473, 0.6714, 0.6494], ["Y", 0.4623, 0.9905, 0.7354], ["O", 0.4312, 0.2353, 0.3125], ["Y", 0.5965, 0.313, 0.3801], ["O", 0.4757, 0.6469, 0.4085], ["Ta", 0.0435, 0.1151, 0.4423], ["O", 0.6852, 0.2837, 0.4585], ["O", 0.738, 0.7783, 0.3336], ["Y", 0.7033, 0.023, 0.3635], ["O", 0.9749, 0.2929, 0.7926], ["Ta", 0.1407, 0.2776, 0.7876], ["Y", 0.3012, 0.8784, 0.5927], ["Ta", 0.0999, 0.6967, 0.7417], ["O", 0.865, 0.6139, 0.3564], ["O", 0.0891, 0.7559, 0.5497], ["N", 0.1511, 0.9795, 0.3358], ["O", 0.1323, 0.7703, 0.6643], ["O", 0.5217, 0.9492, 0.6435], ["O", 0.5666, 0.5791, 0.7943], ["Y", 0.382, 0.771, 0.4447], ["Y", 0.691, 0.4374, 0.5225], ["O", 0.5541, 0.4463, 0.4513], ["O", 0.2563, 0.2479, 0.8361], ["Y", 0.4498, 0.6504, 0.746], ["O", 0.4733, 0.7311, 0.5257], ["O", 0.6214, 0.3214, 0.8217], ["H", 0.6203, 0.3696, 0.2463], ["H", 0.1191, 0.2483, 0.243], ["H", 0.1692, 0.1378, 0.2256], ["H", 0.0822, 0.538, 0.2385], ["H", 0.7333, 0.8532, 0.8535], ["H", 0.8235, 0.1696, 0.8691], ["H", 0.3322, 0.2, 0.9091], ["H", 0.9024, 0.9367, 0.8521]]}, "structure_after_r2scan": {"lattice_angstrom": [[11.0, 0.0, 0.0], [-5.5, 9.526, 0.0], [0.0, 0.0, 24.029]], "sites_fractional": [["Mo", 0.2304, 0.7294, 0.0635], ["S", 0.8973, 0.3975, 0.9983], ["S", 0.8959, 0.3945, 0.1289], ["Mo", 0.3976, 0.0641, 0.0639], ["S", 0.0632, 0.7297, 0.9992], ["S", 0.064, 0.7281, 0.1296], ["Mo", 0.2309, 0.23, 0.0637], ["S", 0.8991, 0.895, 0.998], ["S", 0.8957, 0.8973, 0.1289], ["Mo", 0.3969, 0.5629, 0.0633], ["S", 0.066, 0.2312, 0.9975], ["S", 0.0627, 0.2292, 0.1275], ["Mo", 0.5641, 0.8968, 0.0618], ["S", 0.2303, 0.5632, 0.9983], ["S", 0.2303, 0.5624, 0.1285], ["Mo", 0.564, 0.3971, 0.0626], ["S", 0.2273, 0.0603, 0.0005], ["S", 0.2314, 0.0639, 0.1295], ["Mo", 0.731, 0.7304, 0.0632], ["S", 0.3964, 0.396, 0.998], ["S", 0.3982, 0.3969, 0.1286], ["Mo", 0.8989, 0.0627, 0.0616], ["S", 0.5638, 0.7289, 0.9976], ["S", 0.564, 0.7312, 0.1276], ["Mo", 0.7304, 0.2301, 0.0631], ["S", 0.3962, 0.8975, 0.9979], ["S", 0.3983, 0.8966, 0.1283], ["Mo", 0.8968, 0.5628, 0.0641], ["S", 0.5641, 0.2291, 0.9982], ["S", 0.565, 0.2313, 0.1283], ["Mo", 0.063, 0.8952, 0.0653], ["S", 0.732, 0.5641, 0.9982], ["S", 0.7297, 0.5636, 0.1283], ["Mo", 0.0635, 0.3962, 0.0631], ["S", 0.7312, 0.0638, 0.997], ["S", 0.7341, 0.0637, 0.1257], ["O", 0.7231, 0.0997, 0.8528], ["N", 0.179, 0.7723, 0.3999], ["N", 0.6774, 0.7005, 0.6889], ["O", 0.579, 0.4944, 0.3395], ["Y", 0.0264, 0.6229, 0.4697], ["Ta", 0.654, 0.5307, 0.6518], ["Y", 0.5978, 0.9249, 0.2303], ["O", 0.4657, 0.3759, 0.6737], ["O", 0.272, 0.72, 0.7538], ["O", 0.0685, 0.9366, 0.4633], ["O", 0.0862, 0.2912, 0.4461], ["Y", 0.3516, 0.2496, 0.6008], ["Ta", 0.9426, 0.0796, 0.6097], ["O", 0.9076, 0.7504, 0.2591], ["O", 0.3205, 0.1197, 0.7503], ["O", 0.8067, 0.6283, 0.5977], ["Y", 0.1243, 0.9927, 0.6891], ["Y", 0.7912, 0.2695, 0.2655], ["Ta", 0.5229, 0.0959, 0.4933], ["O", 0.1881, 0.5569, 0.4744], ["O", 0.528, 0.5045, 0.5829], ["O", 0.9233, 0.2643, 0.6112], ["N", 0.0693, 0.8406, 0.7625], ["O", 0.4169, 0.0719, 0.4176], ["O", 0.9873, 0.4851, 0.6993], ["Y", 0.6869, 0.1706, 0.6285], ["N", 0.2515, 0.4003, 0.7479], ["N", 0.9292, 0.0827, 0.5211], ["O", 0.2837, 0.3894, 0.3341], ["Y", 0.4754, 0.3483, 0.7641], ["O", 0.6968, 0.204, 0.3426], ["O", 0.7089, 0.4812, 0.7223], ["Ta", 0.2113, 0.9609, 0.4082], ["O", 0.7602, 0.8243, 0.4704], ["O", 0.6596, 0.1565, 0.7232], ["Ta", 0.7244, 0.6078, 0.2848], ["O", 0.5011, 0.8341, 0.3074], ["Ta", 0.3849, 0.5656, 0.5762], ["O", 0.0028, 0.5022, 0.2716], ["N", 0.71, 0.8604, 0.5807], ["Ta", 0.6374, 0.8485, 0.6548], ["O", 0.3583, 0.1353, 0.9004], ["O", 0.6165, 0.1187, 0.2181], ["O", 0.6963, 0.4187, 0.2544], ["N", 0.1296, 0.1999, 0.6351], ["O", 0.9822, 0.928, 0.6152], ["N", 0.4812, 0.1952, 0.544], ["Y", 0.0499, 0.7125, 0.318], ["O", 0.5721, 0.8657, 0.7412], ["O", 0.3075, 0.0412, 0.6385], ["Y", 0.0525, 0.359, 0.5268], ["O", 0.9319, 0.5787, 0.7932], ["Y", 0.7834, 0.0352, 0.7667], ["N", 0.8018, 0.8683, 0.826], ["Y", 0.957, 0.5509, 0.6101], ["O", 0.9105, 0.4449, 0.5276], ["Ta", 0.2485, 0.2004, 0.3289], ["O", 0.6608, 0.0793, 0.5421], ["O", 0.2864, 0.3865, 0.5353], ["O", 0.0279, 0.089, 0.753], ["Y", 0.1125, 0.3836, 0.671], ["Y", 0.7862, 0.678, 0.7748], ["Y", 0.6925, 0.6421, 0.4152], ["O", 0.7904, 0.0459, 0.273], ["O", 0.1872, 0.52, 0.5966], ["Y", 0.9239, 0.948, 0.3019], ["Y", 0.2174, 0.0124, 0.8233], ["Y", 0.8053, 0.3632, 0.7657], ["N", 0.8035, 0.026, 0.6721], ["O", 0.3609, 0.9044, 0.5076], ["Ta", 0.7225, 0.9483, 0.5112], ["Y", 0.3246, 0.4134, 0.4396], ["Y", 0.4601, 0.611, 0.3179], ["O", 0.5979, 0.9486, 0.4477], ["Y", 0.9074, 0.8037, 0.5376], ["Y", 0.5477, 0.1367, 0.8716], ["N", 0.2308, 0.1768, 0.4099], ["O", 0.7123, 0.3805, 0.62], ["N", 0.9064, 0.0457, 0.3826], ["O", 0.8256, 0.6202, 0.4779], ["O", 0.5927, 0.6277, 0.2414], ["N", 0.1144, 0.151, 0.2581], ["O", 0.3995, 0.9779, 0.8215], ["O", 0.427, 0.6473, 0.65], ["Y", 0.4413, 0.9746, 0.7318], ["O", 0.4158, 0.2188, 0.3105], ["Y", 0.5725, 0.2939, 0.3814], ["O", 0.461, 0.6321, 0.4069], ["Ta", 0.0289, 0.0992, 0.4416], ["O", 0.668, 0.2652, 0.4576], ["O", 0.72, 0.7635, 0.3317], ["Y", 0.6833, 0.0037, 0.3622], ["O", 0.9503, 0.2734, 0.7936], ["Ta", 0.1163, 0.2568, 0.7925], ["Y", 0.2876, 0.8634, 0.5935], ["Ta", 0.0889, 0.6834, 0.7399], ["O", 0.8477, 0.6043, 0.3537], ["O", 0.0755, 0.7373, 0.5489], ["N", 0.1355, 0.9632, 0.3353], ["O", 0.1162, 0.7489, 0.6628], ["O", 0.5045, 0.9288, 0.6416], ["O", 0.557, 0.5658, 0.7948], ["Y", 0.367, 0.7525, 0.4466], ["Y", 0.6777, 0.4205, 0.5221], ["O", 0.5395, 0.4304, 0.4497], ["O", 0.2001, 0.2108, 0.8499], ["Y", 0.4367, 0.6335, 0.7466], ["O", 0.4531, 0.7087, 0.5269], ["O", 0.6177, 0.3086, 0.8186], ["H", 0.5959, 0.3511, 0.2534], ["H", 0.1056, 0.2328, 0.2436], ["H", 0.1545, 0.1203, 0.2264], ["H", 0.0704, 0.5139, 0.2434], ["H", 0.7209, 0.8352, 0.8536], ["H", 0.8182, 0.1657, 0.8636], ["H", 0.3227, 0.2002, 0.9011], ["H", 0.8892, 0.9314, 0.849]]}, "definitions": "The barrier for holes is the channel's valence edge less the insulator's, and that for electrons is the insulator's conduction edge less the channel's. By our own rule, the glass's valence edge passes over one filled level for every 20 anions, which in oxides usually puts it 0.2 to 0.7 eV under the highest, and with nitrogen can put it further. Its conduction edge passes over up to as many empty levels that are spread over fewer than ten atoms.", "run_times": ["r²SCAN and HSE06 on the channel in our DFT code, 2 runs (3 to 12 atoms): 8 to 30 s each on 16 vCPUs (AMD EPYC, Intel Xeon).", "melt, quench and vibrations of the glass with PET-MAD, 6 runs (95 atoms): 1,697 to 2,143 s each on 4 vCPUs (AMD EPYC).", "r²SCAN relaxation of the glass in our DFT code, 6 runs (95 atoms): 144 to 539 s each on 16 vCPUs (AMD EPYC, Intel Xeon).", "levels of the glass in our DFT code, once with HSE06 and twice with dielectric-dependent PBE0, 6 runs (95 atoms): 181 to 455 s each on 16 vCPUs (AMD EPYC, Intel Xeon).", "melt and quench of the film with PET-MAD, 16 runs (117 atoms): 1,217 to 2,464 s each on 4 vCPUs (AMD EPYC).", "relaxation of the sheet on the film with PET-MAD and D3, 16 runs (153 atoms): 369 to 781 s each on 4 vCPUs (AMD EPYC).", "r²SCAN+rVV10 relaxation of the stack in our DFT code, 15 runs (153 atoms): 61 to 150 s each on 16 vCPUs (AMD EPYC, Intel Xeon).", "r²SCAN+rVV10 relaxation of the stack in our DFT code, with no result as it stopped with an error, 2 runs: 111 to 113 s each on 16 vCPUs (AMD EPYC)."]}